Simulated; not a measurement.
{"subject": "A step of wet etching: the Si–N bond of Si(OH)₃–N(SiH₃)₂, attacked in water by water, with 3 further water molecules", "context": "The cluster is a free molecule that stands for one site of silicon nitride, with no lattice to hold it. The etchant is met in rinses and every aqueous bath. Clusters and etchants are crossed systematically, so this needn't be a workable etch, and one step's rate isn't a film's etch rate.", "cluster_smiles": "O[Si:1](O)(O)[N:2]([SiH3])[SiH3]", "etchant_smiles": "[OH2:3]", "numbered_atoms": "1 is the centre, 2 leaves it, and 3 or an atom like it attacks. Protons on N, O, S and halogens are free to move, so the names are of the starting forms.", "total_charge": 0, "method": {"search": "A learned potential (OrbMol-v2), with a correction for the solvent that we fitted to DFT, searched at random for the complexes, intermediates and saddles, with protons passing directly or by way of the other molecules. It kept only paths on which the named etchant breaks the named bond, though a water may bind the centre too, and which leave the cluster's other bonds whole. So an attack by another of the molecules, on another bond or on a capping group may be faster. Most of that search ran on a quicker network that we taught to copy the potential, which then refined the lowest. All structures are closed shells, so no path by way of radicals, or of the solid's own electrons and holes, was searched.", "structures_and_vibrations": "B3LYP-D4 in PySCF, in a C-PCM continuum of water with SMD's radii (but at least 2 Å for metals), then converged the lowest candidates, followed each saddle downhill to both its ends by relaxations in short steps, and gave the vibrations, by differences of its forces. Its basis is def2-SVP on H to F, and def2-TZVP on heavier atoms without the main groups' f functions, with diffuse functions on N, chalcogens and halogens. Every structure, vibration and energy here is from DFT or beyond. ", "energies": "Final energies are single points by PySCF, in the def2-TZVPD basis with density fitting, in SMD's continuum of water at 25 °C, with SMD18's radii for Br and I and at least 2 Å for each metal. Elements past Kr have def2's scalar-relativistic core potentials, and there is no other relativity, no spin–orbit coupling and no counterpoise correction. The second continuum is C-PCM, with 1.2 times the van der Waals radii (1.32 Å for H, and at least 2.4 Å for metals) and no surface tensions. The values in a vacuum are on the same structures. There most ions with two or more negative charges don't bind their last electrons, which only the basis holds in. CCSD(T) is a composite estimate of its basis limit in a vacuum, with ωB97M-V's solvation energy added: Hartree–Fock in quadruple zeta, MP2's correlation extrapolated from triple and quadruple zeta (both by PySCF), and Psi4's DLPNO-CCSD(T) less its local MP2 in triple zeta, with its normal cut-offs, but for a tight one on pairs and looser ones on triples. The bases are jun-cc-pV(n+d)Z for H, B to F and Al to Cl, cc-pwCVnZ for the d block, and aug-cc-pwCVnZ less its highest diffuse shell for the heavier p block, with core potentials from Cu on. The d block's outer cores and the heavier p block's d shells are correlated, and other cores are frozen. On 14 small reactions of ours, the local approximation was 0.014 eV (0.6% of their mean size) from canonical CCSD(T) on average, and at most 0.04 eV (3%), and bound every complex a little too weakly.", "charges_and_bond_orders": "Charges, Wiberg's bond orders (both in intrinsic atomic orbitals) and frontier levels are ωB97M-V's in SMD. Atoms are numbered by their lines in that point's own structure, and angles are in degrees.", "free_energies": "A free energy adds to each method's energy the zero-point and thermal terms of a rigid rotor and harmonic oscillator, with Grimme's free-rotor entropy for soft modes, at 1 mol/L. Each state is the lowest arrangement that was found for it, with no symmetry number or entropy of conformers, so values are for one bond. Changes of conformer and of hydrogen bonds, the moves of protons away from an intermediate's centre or within the reactants' and products' complexes, and a metal's uptake of water are all taken to be fast.", "barriers_and_rates": "The barrier is the largest rise in free energy along the path, from the separate reactants, their complex, or any intermediate that is reached before that rise's top. B3LYP-D4, with estimated thermal terms, judges which minima off the path are so reached. But where such a minimum seemed deep enough to raise the barrier, and its way in lay within about 30 kJ/mol of that top, ωB97M-V at 25 °C settles it for all methods. Every method's barrier is along the path that is lowest by ωB97M-V, which needn't be its own lowest. Rates are Eyring's, with no tunnelling or recrossing. The continuum is that of pure water at 25 °C at every temperature, which is a rough stand-in for a hot or concentrated bath, and its own entropy is counted in the energy. Bringing molecules together costs a gas's entropy here, so a barrier from the separate reactants probably grows too fast with temperature, by roughly 15 kJ/mol in 100 K, and these rates give no reliable activation energy."}, "known_errors": "These calculations missed their check against measurements, in every method. On 31 measured rates of molecules in water, ωB97M-V's barriers are 13 kJ/mol (17%) off on average, which is over a hundredfold in rate. It orders 49 of 53 clearly different pairs of molecules' rates rightly, but its differences are about as far off as the measured ones are large. Against 19 etch rates of Si, Ge and their compounds, each taken as one site's barrier, it's 27 kJ/mol (30%) off, and orders only 16 of 21 clear pairs rightly, so it doesn't predict selectivities. Its 22 activation energies are 30 kJ/mol (51%) too low on average. No molecule tested an oxidation, fluoride's attack on Si, or any bond of Si or Ge but Si–O, and nothing tested HfO₂, ZrO₂, a low-k film or any III–V compound but AlN. For Si–N bonds, ωB97M-V's barriers are 38 kJ/mol (40%) too low on average against six etch rates of silicon nitride, and they wrongly make it faster than silica in dilute HF. In our own tests, three new searches in place of the one, with an earlier and less thorough way of following them up, moved 102 barriers by 4 kJ/mol (6%) on average, 13 of them by over 10, and by at most 26. Converging and vibrating the structures again in a triple-zeta basis on every atom moved 21 smaller cases' barriers by 1.2 kJ/mol (1.4%) on average, and by at most 4. The forces leave out the grid's response. Adding it, on a finer grid, moved 34 structures' free energies by 0.3 kJ/mol on average (0.4% of a typical barrier), and by at most 3.", "separate_reactants": {"about": "The zero of every level is the cluster alone at 1 mol/L, and the etchant together with its waters at 13.8 mol/L, which is pure water's 55.3 shared among such clusters, each in the continuum.", "cluster": {"centre": "Si2", "centre's_charge": 1.9, "centre's_neighbours": [{"atoms": "Si2–N5", "group": "N(Si)(Si), which leaves", "length_ang": 1.715, "bond_order": 0.74, "charge": -1.35, "hydrogen_bonds_accepted": 0}, {"atoms": "Si2–O1", "group": "OH", "length_ang": 1.641, "bond_order": 0.75, "charge": -0.9, "hydrogen_bonds_accepted": 0, "angle_from_the_leaving_atom": 103}, {"atoms": "Si2–O3", "group": "OH", "length_ang": 1.64, "bond_order": 0.75, "charge": -0.91, "hydrogen_bonds_accepted": 0, "angle_from_the_leaving_atom": 114}, {"atoms": "Si2–O4", "group": "OH", "length_ang": 1.64, "bond_order": 0.75, "charge": -0.91, "hydrogen_bonds_accepted": 0, "angle_from_the_leaving_atom": 114}], "highest_filled_eV": -9.952, "lowest_empty_eV": 0.668}, "etchant_with_its_waters": {"molecules": "4 H₂O", "highest_filled_eV": -11.552}}, "mechanism": "associative: the centre takes a new group, and the bond breaks afterwards", "lowest_path_found": [{"point": "the reactants' complex", "molecules": "Si₃H₉NO₃ + 4 H₂O", "free_energy_at_25_C_kJ_per_mol": {"ωB97M-V": 9.9, "PBE0-D3(BJ)": 3.8, "r²SCAN-D4": 4.0, "LC-ωPBE-D3(BJ)": 9.8, "CCSD(T)": 14.1, "ωB97M-V in C-PCM": 11.9}, "energy_without_thermal_terms_by_ωB97M-V_kJ_per_mol": -42.5, "centre": "Si2", "centre's_charge": 1.88, "centre's_neighbours": [{"atoms": "Si2–N5", "group": "N(Si)(Si), which leaves", "length_ang": 1.723, "bond_order": 0.73, "charge": -1.35, "hydrogen_bonds_accepted": 0}, {"atoms": "Si2–O1", "group": "OH", "length_ang": 1.644, "bond_order": 0.74, "charge": -0.91, "hydrogen_bonds_accepted": 0, "angle_from_the_leaving_atom": 112}, {"atoms": "Si2–O3", "group": "OH", "length_ang": 1.637, "bond_order": 0.75, "charge": -0.91, "hydrogen_bonds_accepted": 1, "angle_from_the_leaving_atom": 112}, {"atoms": "Si2–O4", "group": "OH", "length_ang": 1.634, "bond_order": 0.76, "charge": -0.93, "hydrogen_bonds_accepted": 0, "angle_from_the_leaving_atom": 106}], "imaginary_modes_counted_as_real_per_cm": ["9i"]}, {"point": "saddle 1", "what": "Between the two ends of its descents, Si2–O8 forms, H21 moves from O8 to O11 and H27 moves from O11 to O9.", "unstable_mode_per_cm": "639i", "that_mode_mostly_changes": ["O9–H27", "O11–H27"], "free_energy_at_25_C_kJ_per_mol": {"ωB97M-V": 95.0, "PBE0-D3(BJ)": 88.6, "r²SCAN-D4": 78.0, "LC-ωPBE-D3(BJ)": 93.3, "CCSD(T)": 107.3, "ωB97M-V in C-PCM": 101.9}, "energy_without_thermal_terms_by_ωB97M-V_kJ_per_mol": 29.8, "note": "By ωB97M-V, with the thermal terms, it lies under a neighbouring minimum, and so is no barrier from that side.", "centre": "Si2", "centre's_charge": 1.82, "centre's_neighbours": [{"atoms": "Si2–N5", "group": "N(Si)(Si), which leaves", "length_ang": 1.766, "bond_order": 0.69, "charge": -1.33, "hydrogen_bonds_accepted": 0}, {"atoms": "Si2–O1", "group": "OH", "length_ang": 1.702, "bond_order": 0.66, "charge": -0.88, "hydrogen_bonds_accepted": 1, "angle_from_the_leaving_atom": 119}, {"atoms": "Si2–O3", "group": "OH", "length_ang": 1.712, "bond_order": 0.65, "charge": -0.88, "hydrogen_bonds_accepted": 1, "angle_from_the_leaving_atom": 120}, {"atoms": "Si2–O4", "group": "OH", "length_ang": 1.753, "bond_order": 0.57, "charge": -0.94, "hydrogen_bonds_accepted": 0, "angle_from_the_leaving_atom": 94}, {"atoms": "Si2–O8", "group": "OH", "length_ang": 1.82, "bond_order": 0.49, "charge": -0.85, "hydrogen_bonds_accepted": 1, "angle_from_the_leaving_atom": 91}], "other_changing_bonds": [{"atoms": "O8–H21", "length_ang": 1.499, "bond_order": 0.21}, {"atoms": "O9–H27", "length_ang": 1.236, "bond_order": 0.4}, {"atoms": "O11–H21", "length_ang": 1.043, "bond_order": 0.63}, {"atoms": "O11–H27", "length_ang": 1.188, "bond_order": 0.44}]}, {"point": "intermediate 1", "what": "an adduct", "molecules": "Si₃H₁₀NO₄⁻ + H₃O⁺ + 2 H₂O", "free_energy_at_25_C_kJ_per_mol": {"ωB97M-V": 97.4, "PBE0-D3(BJ)": 93.4, "r²SCAN-D4": 85.4, "LC-ωPBE-D3(BJ)": 98.0, "CCSD(T)": 107.1, "ωB97M-V in C-PCM": 99.9}, "energy_without_thermal_terms_by_ωB97M-V_kJ_per_mol": 25.8, "centre": "Si2", "centre's_charge": 1.82, "centre's_neighbours": [{"atoms": "Si2–N5", "group": "N(Si)(Si), which leaves", "length_ang": 1.764, "bond_order": 0.69, "charge": -1.32, "hydrogen_bonds_accepted": 0}, {"atoms": "Si2–O1", "group": "OH", "length_ang": 1.724, "bond_order": 0.61, "charge": -0.85, "hydrogen_bonds_accepted": 1, "angle_from_the_leaving_atom": 120}, {"atoms": "Si2–O3", "group": "OH", "length_ang": 1.758, "bond_order": 0.58, "charge": -0.93, "hydrogen_bonds_accepted": 0, "angle_from_the_leaving_atom": 90}, {"atoms": "Si2–O4", "group": "OH", "length_ang": 1.713, "bond_order": 0.65, "charge": -0.88, "hydrogen_bonds_accepted": 1, "angle_from_the_leaving_atom": 123}, {"atoms": "Si2–O9", "group": "OH", "length_ang": 1.783, "bond_order": 0.52, "charge": -0.87, "hydrogen_bonds_accepted": 1, "angle_from_the_leaving_atom": 91}]}, {"point": "saddle 2", "what": "Between the two ends of its descents, H27 moves from O11 to N5.", "unstable_mode_per_cm": "1006i", "that_mode_mostly_changes": ["N5–H27", "O11–H27"], "free_energy_at_25_C_kJ_per_mol": {"ωB97M-V": 102.1, "PBE0-D3(BJ)": 94.8, "r²SCAN-D4": 87.9, "LC-ωPBE-D3(BJ)": 97.5, "CCSD(T)": 115.0, "ωB97M-V in C-PCM": 107.3}, "energy_without_thermal_terms_by_ωB97M-V_kJ_per_mol": 39.8, "centre": "Si2", "centre's_charge": 1.83, "centre's_neighbours": [{"atoms": "Si2–N5", "group": "N(Si)(Si), which leaves", "length_ang": 1.845, "bond_order": 0.55, "charge": -1.23, "hydrogen_bonds_accepted": 1}, {"atoms": "Si2–O1", "group": "OH", "length_ang": 1.752, "bond_order": 0.57, "charge": -0.92, "hydrogen_bonds_accepted": 0, "angle_from_the_leaving_atom": 90}, {"atoms": "Si2–O3", "group": "OH", "length_ang": 1.681, "bond_order": 0.71, "charge": -0.91, "hydrogen_bonds_accepted": 0, "angle_from_the_leaving_atom": 119}, {"atoms": "Si2–O4", "group": "OH", "length_ang": 1.699, "bond_order": 0.67, "charge": -0.88, "hydrogen_bonds_accepted": 1, "angle_from_the_leaving_atom": 116}, {"atoms": "Si2–O10", "group": "OH", "length_ang": 1.779, "bond_order": 0.53, "charge": -0.88, "hydrogen_bonds_accepted": 1, "angle_from_the_leaving_atom": 87}], "other_changing_bonds": [{"atoms": "N5–H27", "length_ang": 1.335, "bond_order": 0.39}, {"atoms": "O11–H27", "length_ang": 1.204, "bond_order": 0.44}]}, {"point": "intermediate 2", "what": "an adduct", "molecules": "Si₃H₁₁NO₄ + 3 H₂O", "free_energy_at_25_C_kJ_per_mol": {"ωB97M-V": 48.4, "PBE0-D3(BJ)": 53.5, "r²SCAN-D4": 48.7, "LC-ωPBE-D3(BJ)": 49.7, "CCSD(T)": 55.1, "ωB97M-V in C-PCM": 52.2}, "energy_without_thermal_terms_by_ωB97M-V_kJ_per_mol": -16.2, "centre": "Si2", "centre's_charge": 1.86, "centre's_neighbours": [{"atoms": "Si2–N5", "group": "NH(Si)(Si), which leaves", "length_ang": 2.065, "bond_order": 0.36, "charge": -1.1, "hydrogen_bonds_accepted": 0}, {"atoms": "Si2–O1", "group": "OH", "length_ang": 1.719, "bond_order": 0.65, "charge": -0.94, "hydrogen_bonds_accepted": 0, "angle_from_the_leaving_atom": 176}, {"atoms": "Si2–O3", "group": "OH", "length_ang": 1.668, "bond_order": 0.7, "charge": -0.9, "hydrogen_bonds_accepted": 0, "angle_from_the_leaving_atom": 83}, {"atoms": "Si2–O4", "group": "OH", "length_ang": 1.68, "bond_order": 0.68, "charge": -0.88, "hydrogen_bonds_accepted": 1, "angle_from_the_leaving_atom": 85}, {"atoms": "Si2–O10", "group": "OH", "length_ang": 1.684, "bond_order": 0.66, "charge": -0.87, "hydrogen_bonds_accepted": 1, "angle_from_the_leaving_atom": 84}]}, {"point": "saddle 3", "what": "Between the two ends of its descents, Si2–N5 breaks.", "unstable_mode_per_cm": "165i", "that_mode_mostly_changes": ["Si2–N5"], "free_energy_at_25_C_kJ_per_mol": {"ωB97M-V": 48.6, "PBE0-D3(BJ)": 56.1, "r²SCAN-D4": 50.3, "LC-ωPBE-D3(BJ)": 52.2, "CCSD(T)": 56.3, "ωB97M-V in C-PCM": 56.0}, "energy_without_thermal_terms_by_ωB97M-V_kJ_per_mol": -14.3, "centre": "Si2", "centre's_charge": 1.89, "centre's_neighbours": [{"atoms": "Si2–N5", "group": "NH(Si)(Si), which leaves", "length_ang": 2.339, "bond_order": 0.22, "charge": -1.12, "hydrogen_bonds_accepted": 0}, {"atoms": "Si2–O1", "group": "OH", "length_ang": 1.667, "bond_order": 0.68, "charge": -0.87, "hydrogen_bonds_accepted": 1, "angle_from_the_leaving_atom": 79}, {"atoms": "Si2–O3", "group": "OH", "length_ang": 1.661, "bond_order": 0.71, "charge": -0.88, "hydrogen_bonds_accepted": 1, "angle_from_the_leaving_atom": 81}, {"atoms": "Si2–O4", "group": "OH", "length_ang": 1.687, "bond_order": 0.69, "charge": -0.93, "hydrogen_bonds_accepted": 0, "angle_from_the_leaving_atom": 176}, {"atoms": "Si2–O8", "group": "OH", "length_ang": 1.652, "bond_order": 0.72, "charge": -0.9, "hydrogen_bonds_accepted": 0, "angle_from_the_leaving_atom": 80}]}, {"point": "the products' complex", "molecules": "SiH₄O₄ + Si₂H₇N + 3 H₂O", "free_energy_at_25_C_kJ_per_mol": {"ωB97M-V": -11.6, "PBE0-D3(BJ)": -14.4, "r²SCAN-D4": -19.6, "LC-ωPBE-D3(BJ)": -7.6, "CCSD(T)": -9.1, "ωB97M-V in C-PCM": -6.8}, "energy_without_thermal_terms_by_ωB97M-V_kJ_per_mol": -65.7, "centre": "Si2", "centre's_charge": 1.93, "centre's_neighbours": [{"atoms": "Si2–N5", "group": "NH(Si)(Si), which leaves", "length_ang": 3.789, "bond_order": 0, "charge": -1.17, "hydrogen_bonds_accepted": 1}, {"atoms": "Si2–O1", "group": "OH", "length_ang": 1.65, "bond_order": 0.72, "charge": -0.91, "hydrogen_bonds_accepted": 1}, {"atoms": "Si2–O3", "group": "OH", "length_ang": 1.639, "bond_order": 0.74, "charge": -0.91, "hydrogen_bonds_accepted": 0}, {"atoms": "Si2–O4", "group": "OH", "length_ang": 1.635, "bond_order": 0.76, "charge": -0.94, "hydrogen_bonds_accepted": 0}, {"atoms": "Si2–O10", "group": "OH", "length_ang": 1.624, "bond_order": 0.78, "charge": -0.94, "hydrogen_bonds_accepted": 0}]}], "barrier": {"at_25_C_kJ_per_mol": {"ωB97M-V": 102.1, "PBE0-D3(BJ)": 94.8, "r²SCAN-D4": 87.9, "LC-ωPBE-D3(BJ)": 98.0, "CCSD(T)": 115.0, "ωB97M-V in C-PCM": 107.3}, "range_over_the_methods_kJ_per_mol": 27.1, "that_range_as_percent_of_ωB97M-V's_barrier": 27, "by_ωB97M-V_it_runs": "from the separate reactants to saddle 2", "its_parts_by_ωB97M-V_kJ_per_mol": {"energy_in_a_vacuum": 18.6, "the_continuum": 21.2, "zero_point_energy": 8.0, "thermal_enthalpy": -7.0, "minus_T_times_entropy": 61.2}, "the_same_rise_by_the_structures'_B3LYP-D4_kJ_per_mol": 108.3}, "rates": [{"celsius": 25, "barrier_by_ωB97M-V_kJ_per_mol": 102.1, "log10_of_the_rate_per_second_in_pure_water": {"ωB97M-V": -5.1, "PBE0-D3(BJ)": -3.8, "r²SCAN-D4": -2.6, "LC-ωPBE-D3(BJ)": -4.4, "CCSD(T)": -7.4, "ωB97M-V in C-PCM": -6.0}}, {"celsius": 80, "barrier_by_ωB97M-V_kJ_per_mol": 113.5, "log10_of_the_rate_per_second_in_pure_water": {"ωB97M-V": -3.9, "PBE0-D3(BJ)": -2.8, "r²SCAN-D4": -1.8, "LC-ωPBE-D3(BJ)": -3.3, "CCSD(T)": -5.8, "ωB97M-V in C-PCM": -4.7}}, {"celsius": 160, "barrier_by_ωB97M-V_kJ_per_mol": 130.2, "log10_of_the_rate_per_second_in_pure_water": {"ωB97M-V": -2.7, "PBE0-D3(BJ)": -1.9, "r²SCAN-D4": -1.0, "LC-ωPBE-D3(BJ)": -2.3, "CCSD(T)": -4.3, "ωB97M-V in C-PCM": -3.4}}], "another_path": {"mechanism": "direct: no adduct of the new group was found to lie on the path", "points": ["the reactants' complex", {"point": "saddle 4", "what": "Between the two ends of its descents, Si2–O9 forms, Si2–N5 breaks, H22 moves from O8 to O4, H24 moves from O9 to O10 and H25 moves from O10 to O8.", "unstable_mode_per_cm": "215i", "that_mode_mostly_changes": ["Si2–N5"], "free_energy_at_25_C_kJ_per_mol": {"ωB97M-V": 110.6, "PBE0-D3(BJ)": 110.4, "r²SCAN-D4": 101.3, "LC-ωPBE-D3(BJ)": 113.2, "CCSD(T)": 121.5, "ωB97M-V in C-PCM": 115.7}, "energy_without_thermal_terms_by_ωB97M-V_kJ_per_mol": 58.2, "centre": "Si2", "centre's_charge": 1.85, "centre's_neighbours": [{"atoms": "Si2–N5", "group": "NH(Si)(Si), which leaves", "length_ang": 2.371, "bond_order": 0.21, "charge": -1.13, "hydrogen_bonds_accepted": 0}, {"atoms": "Si2–O1", "group": "OH", "length_ang": 1.652, "bond_order": 0.72, "charge": -0.9, "hydrogen_bonds_accepted": 0, "angle_from_the_leaving_atom": 82}, {"atoms": "Si2–O3", "group": "OH", "length_ang": 1.657, "bond_order": 0.71, "charge": -0.9, "hydrogen_bonds_accepted": 0, "angle_from_the_leaving_atom": 81}, {"atoms": "Si2–O4", "group": "O", "length_ang": 1.574, "bond_order": 0.99, "charge": -1.07, "hydrogen_bonds_accepted": 2, "angle_from_the_leaving_atom": 89}, {"atoms": "Si2–O9", "group": "OH₂", "length_ang": 1.858, "bond_order": 0.44, "charge": -0.7, "hydrogen_bonds_accepted": 0, "angle_from_the_leaving_atom": 173}], "other_changing_bonds": [{"atoms": "O9–H24", "length_ang": 1.047, "bond_order": 0.61}, {"atoms": "O10–H24", "length_ang": 1.476, "bond_order": 0.22}]}, "the products' complex"], "barrier_at_25_C_kJ_per_mol": {"ωB97M-V": 110.6, "PBE0-D3(BJ)": 110.4, "r²SCAN-D4": 101.3, "LC-ωPBE-D3(BJ)": 113.2, "CCSD(T)": 121.5, "ωB97M-V in C-PCM": 115.7}}, "net_reaction": {"about": "That bond's reaction with the neutral reagent, between separate molecules in the continuum with no explicit water, each at 1 mol/L but for water, which is pure. Against eight measured equilibria, ωB97M-V's net reactions are 28 kJ/mol (109%) too favourable for the four in which HF replaces a borate's OH, and 6 (47%) off on average for the rest.", "smiles": "O + O[Si](O)(O)N([SiH3])[SiH3] >> O[Si](O)(O)O + [SiH3]N[SiH3]", "free_energy_at_25_C_kJ_per_mol": {"ωB97M-V": -39.7, "PBE0-D3(BJ)": -37.3, "r²SCAN-D4": -43.1, "LC-ωPBE-D3(BJ)": -34.2, "CCSD(T)": -39.4, "ωB97M-V in C-PCM": -42.1}, "energy_without_thermal_terms_by_ωB97M-V_kJ_per_mol": -20.1}, "other_saddles_or_held_points": {"about": "These are the structures' own B3LYP-D4 energies, with no thermal terms, above the reactants' complex. None is on the paths above.", "list": [{"between": ["intermediate 1", "an adduct"], "is_a_saddle": true, "energy_kJ_per_mol": 88.3, "changing_bonds_ang": ["O–H 1.18", "O–H 1.05", "O–H 1.45", "O–H 1.24"]}, {"between": ["the reactants' complex", "an adduct"], "is_a_saddle": true, "energy_kJ_per_mol": 102.1, "changing_bonds_ang": ["Si–O 2.24"]}, {"between": ["the reactants' complex", "intermediate 2"], "is_a_saddle": true, "energy_kJ_per_mol": 107.2, "changing_bonds_ang": ["N–H 1.39", "O–H 1.50", "O–H 1.04", "O–H 1.16"]}, {"between": ["the products' complex", "intermediate 1"], "is_a_saddle": true, "energy_kJ_per_mol": 109.5, "changing_bonds_ang": ["Si–N 1.93", "N–H 1.63", "O–H 1.05", "O–H 1.15", "O–H 1.29"]}, {"between": ["intermediate 2", "an adduct"], "is_a_saddle": true, "energy_kJ_per_mol": 111.7, "changing_bonds_ang": ["N–H 1.38", "O–H 1.17", "O–H 1.04", "O–H 1.50"]}]}, "starts_in_the_search": 9786, "series": ["Si–N(SiH₃)₂, with NH₂ or OH on the centre, in which what changes is the number of OH groups on the centre", "Si(OH)₃ bound to N, in which what changes is the group that leaves", "Si(OH)₃ bound to SiH₃ through a bridge, in which what changes is the bridge", "Si(OH)₃–N(SiH₃)₂ with each etchant"], "structures_ang": {"the separate cluster": ["O 1.370 1.654 0.759", "Si 0.498 1.068 -0.501", "O 1.405 0.837 -1.848", "O -0.605 2.141 -1.068", "N -0.192 -0.372 0.126", "Si 0.093 -0.876 1.779", "Si -1.209 -1.384 -0.876", "H 1.863 2.482 0.658", "H 2.133 0.199 -1.802", "H -1.312 2.427 -0.471", "H 1.529 -1.132 2.041", "H -0.408 0.120 2.756", "H -0.659 -2.144 1.958", "H -0.630 -2.744 -1.007", "H -2.565 -1.513 -0.288", "H -1.310 -0.761 -2.216"], "the reactants' complex": ["O -2.943 0.431 0.648", "Si -1.396 0.038 0.253", "O -0.563 1.386 0.667", "O -0.913 -1.285 1.081", "N -1.224 -0.344 -1.418", "Si -0.554 -1.886 -1.894", "Si -1.663 0.798 -2.663", "O 2.877 -0.600 0.291", "O 1.743 1.718 -0.578", "O 1.328 -0.954 2.546", "O 0.478 1.520 3.242", "H -3.632 -0.236 0.514", "H 0.294 1.552 0.172", "H -0.097 -1.238 1.644", "H -0.511 -1.882 -3.379", "H -1.394 -3.023 -1.449", "H 0.824 -2.083 -1.385", "H -2.692 0.231 -3.571", "H -2.202 2.016 -2.014", "H -0.482 1.167 -3.484", "H 2.371 -0.780 1.119", "H 2.621 -1.314 -0.313", "H 1.645 1.686 -1.541", "H 1.554 -1.542 3.282", "H 1.128 -0.066 2.943", "H 2.201 0.872 -0.331", "H 1.144 2.224 3.265", "H 0.056 1.595 2.354"], "saddle 1": ["O 0.197 -0.661 1.446", "Si -0.444 -0.129 -0.038", "O 0.228 -0.646 -1.525", "O -1.520 -1.512 -0.092", "N -1.754 1.055 -0.034", "Si -3.292 0.580 -0.683", "Si -1.512 2.624 0.667", "O 0.809 1.190 -0.018", "O 2.726 -1.567 -0.994", "O 1.810 -2.882 1.141", "O 3.233 0.480 0.180", "H 0.826 -0.045 1.850", "H -0.261 -1.395 -1.897", "H -1.963 -1.697 0.746", "H -4.110 -0.273 0.220", "H -4.083 1.820 -0.920", "H -3.166 -0.102 -1.994", "H -2.851 3.220 0.929", "H -0.806 2.556 1.970", "H -0.786 3.582 -0.210", "H 2.262 0.859 0.139", "H 0.805 1.713 -0.833", "H 2.478 -2.192 -0.250", "H 1.840 -1.278 -1.352", "H 1.285 -3.678 0.965", "H 1.151 -2.169 1.326", "H 3.095 -0.539 -0.415", "H 3.803 1.084 -0.325"], "intermediate 1": ["O 1.335 -0.047 -0.917", "Si 0.421 -0.017 0.545", "O 1.879 0.075 1.521", "O -0.143 1.509 1.083", "N -0.009 -1.528 1.348", "Si -1.136 -2.585 0.555", "Si 0.704 -1.936 2.878", "O -1.379 0.142 -3.103", "O -1.022 -0.109 -0.499", "O -0.291 3.310 -0.975", "O 0.648 1.636 -2.689", "H 2.287 -0.097 -0.748", "H 2.348 0.920 1.525", "H 0.363 1.879 1.821", "H -2.557 -2.157 0.629", "H -0.789 -2.862 -0.861", "H -1.071 -3.899 1.256", "H 0.636 -0.828 3.863", "H -0.098 -3.050 3.459", "H 2.102 -2.435 2.809", "H -2.233 0.575 -3.257", "H -0.187 1.144 -3.030", "H -1.812 0.237 -0.061", "H -1.330 -0.023 -2.114", "H -0.262 2.729 -0.170", "H 0.275 4.070 -0.770", "H 1.025 0.952 -2.006", "H 0.296 2.394 -2.092"], "saddle 2": ["O 1.488 1.869 0.636", "Si 0.517 1.153 -0.634", "O 1.546 1.753 -1.821", "O -0.857 1.953 -0.036", "N 0.837 -0.530 0.050", "Si 1.890 -0.574 1.491", "Si 1.144 -1.757 -1.210", "O -2.752 -0.836 -1.238", "O -1.875 1.021 2.349", "O -0.447 0.357 -1.900", "O -1.417 -1.214 0.997", "H 0.987 2.321 1.328", "H 2.237 2.322 -1.455", "H -1.646 1.795 -0.576", "H 1.946 -2.012 1.876", "H 1.279 0.128 2.637", "H 3.278 -0.150 1.217", "H 1.834 -1.193 -2.387", "H -0.100 -2.458 -1.589", "H 2.058 -2.757 -0.599", "H -2.890 -1.633 -1.771", "H -1.938 -0.398 -1.615", "H -1.477 1.515 1.592", "H -2.048 -1.164 0.212", "H -1.248 1.130 3.082", "H -0.325 0.719 -2.788", "H -0.348 -0.897 0.544", "H -1.672 -0.459 1.608"], "intermediate 2": ["O 1.857 -0.267 -2.645", "Si 1.120 0.052 -1.125", "O 2.242 1.220 -0.728", "O -0.394 0.490 -1.705", "N 0.352 0.497 0.740", "Si 0.189 2.264 1.017", "Si 1.222 -0.363 2.062", "O -2.322 -0.740 1.204", "O -1.155 -2.900 -0.120", "O 1.229 -1.511 -0.506", "O -2.991 0.939 -0.925", "H 1.444 -0.952 -3.189", "H 2.891 1.393 -1.425", "H -0.436 0.525 -2.672", "H 1.431 2.755 1.648", "H -0.943 2.449 1.956", "H -0.096 2.970 -0.245", "H 2.666 -0.400 1.774", "H 0.641 -1.704 2.249", "H 1.004 0.430 3.299", "H -0.608 0.097 0.765", "H -2.707 -0.178 0.496", "H -2.014 -1.554 0.746", "H -0.986 -3.651 0.469", "H -0.280 -2.465 -0.236", "H 1.780 -2.110 -1.031", "H -3.083 1.867 -0.661", "H -2.052 0.846 -1.212"], "saddle 3": ["O -1.675 0.993 -0.401", "Si -0.629 0.550 -1.622", "O -0.271 -1.072 -1.616", "O -1.625 0.680 -2.977", "N 0.814 0.494 0.218", "Si 0.483 1.864 1.301", "Si 2.496 0.305 -0.316", "O 0.526 1.621 -2.119", "O -2.386 -0.895 1.520", "O -0.069 -2.045 2.424", "O 1.028 -2.980 0.029", "H -2.505 1.392 -0.706", "H -0.609 -1.552 -2.389", "H -2.436 0.153 -2.983", "H -0.616 1.516 2.223", "H 0.181 3.075 0.514", "H 1.704 2.135 2.107", "H 3.052 1.662 -0.508", "H 3.270 -0.380 0.748", "H 2.587 -0.481 -1.561", "H 0.501 -0.368 0.682", "H 0.377 1.978 -3.008", "H -2.153 -0.205 0.858", "H -2.867 -0.422 2.215", "H 0.692 -2.688 0.906", "H 0.438 -1.379 2.911", "H -0.903 -1.588 2.147", "H 0.595 -2.364 -0.596"], "the products' complex": ["O 0.538 -0.774 -0.937", "Si -0.916 -0.949 -1.696", "O -1.346 -2.512 -1.939", "O -2.070 -0.232 -0.786", "N 0.272 -0.680 1.892", "Si 1.853 -0.297 2.521", "Si -0.688 -2.065 2.346", "O 0.058 2.193 -3.425", "O 1.139 1.979 -0.901", "O -0.770 -0.368 -3.206", "O -1.092 1.796 0.731", "H 0.524 -0.842 0.053", "H -1.590 -3.041 -1.165", "H -1.799 0.544 -0.232", "H 2.457 0.757 1.672", "H 2.676 -1.528 2.472", "H 1.820 0.193 3.925", "H 0.224 -3.048 2.979", "H -1.765 -1.697 3.299", "H -1.316 -2.681 1.152", "H -0.290 0.163 1.700", "H 0.548 2.267 -2.573", "H 0.729 2.313 -4.115", "H 1.173 0.997 -0.913", "H 2.013 2.273 -0.605", "H -0.467 0.571 -3.331", "H -1.616 2.600 0.865", "H -0.297 2.070 0.218"], "saddle 4": ["O -1.136 1.862 -0.682", "Si -0.644 0.557 0.204", "O 0.348 0.965 1.467", "O -0.710 -0.905 -0.377", "N 1.357 0.912 -1.018", "Si 1.572 2.608 -1.471", "Si 2.682 0.103 -0.173", "O -0.933 -3.071 1.037", "O -2.202 0.484 1.214", "O -2.832 -1.703 2.303", "O 0.249 -1.392 -2.771", "H -2.076 2.092 -0.638", "H 0.012 0.787 2.358", "H -0.141 -1.266 -1.853", "H 2.991 2.837 -1.860", "H 0.715 2.925 -2.631", "H 1.281 3.479 -0.314", "H 3.736 -0.269 -1.154", "H 3.261 1.063 0.792", "H 2.217 -1.124 0.501", "H -1.256 -3.771 0.451", "H -0.810 -2.256 0.447", "H -2.418 1.222 1.809", "H -2.467 -0.411 1.689", "H -2.162 -2.338 1.916", "H -2.668 -1.692 3.259", "H 0.942 -2.059 -2.660", "H 1.093 0.356 -1.844"]}, "run_times": ["search by a learned potential (OrbMol-v2) plus a model of solvation (28 atoms): 850 s on 32 vCPUs (AMD EPYC).", "convergence of saddles, with the descents to their ends, by B3LYP-D4 in C-PCM water, in PySCF, 10 runs (28 atoms): 355 to 1,357 s each on 8 vCPUs (AMD EPYC, Intel Xeon).", "relaxation of the lowest candidates by B3LYP-D4 in C-PCM water, in PySCF, 5 runs (28 atoms): 39 to 549 s each on 8 vCPUs (AMD EPYC, Intel Xeon).", "vibrations by B3LYP-D4 in C-PCM water, in PySCF, 8 runs (28 atoms): 446 to 829 s each on 32 vCPUs (AMD EPYC, Intel Xeon).", "search by a learned potential (OrbMol-v2) plus a model of solvation, 2 runs (12 to 16 atoms): 198 to 287 s each on 16 vCPUs (AMD EPYC).", "relaxation of the lowest candidates by B3LYP-D4 in C-PCM water, in PySCF, 5 runs (3 to 16 atoms): 17 to 279 s each on 4 vCPUs (AMD EPYC, Intel Xeon).", "vibrations by B3LYP-D4 in C-PCM water, in PySCF (16 atoms): 222 s on 16 vCPUs (Intel Xeon).", "vibrations by B3LYP-D4 in C-PCM water, in PySCF, 4 runs (3 to 12 atoms): 7 to 235 s each on 4 vCPUs (AMD EPYC, Intel Xeon).", "search by a learned potential (OrbMol-v2) plus a model of solvation, 3 runs (3 to 10 atoms): 10 to 208 s each on 4 vCPUs (AMD EPYC).", "def2-TZVPD single points in PySCF, in four functionals in SMD water, and in ωB97M-V also in C-PCM and a vacuum, 13 runs (3 to 28 atoms): 18 to 1,526 s each on 4 vCPUs (AMD EPYC, Intel Xeon)."]}